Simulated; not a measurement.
{"formula": "Bi4Si3O12", "space_group": "I-43d", "property": "core-level binding energy in X-ray photoemission", "of": {"line": "Bi 4f7/2"}, "method": {"name": "HSE06 without the valence electrons' spin–orbit coupling, with a core electron taken out of one atom in a supercell of 38 atoms, and the valence electrons relaxed (ΔSCF)", "program": "dft", "known_error": "In our tests without moments, this calculation in HSE06 put 15 measured lines of elements past Ti too low by 0.4 to 2.8 eV, so only differences between one element's crystals should be set against measurements."}, "notes": ["The hole leaves the supercell charged. The DFT code adds 0.65 eV for its periodic images, with the electrons' permittivity of 3.9 that it gives in r²SCAN.", "Counted from the valence band's top, an energy tells as much of that top as of the atom's charge, and a spectrum that is counted from the Fermi level would lie higher.", "The energies are the calculation's own, with no measured line to set their scale. In the supercell, the DFT code's search for a lower state of the electrons was off. Satellites, vibrations and surfaces are left out.", "The remaining notes are on the crystal's structure and ground state.", "With spin–orbit coupling a gap in r²SCAN is usually too narrow, so it needn't be nearer the real one than the gap without."], "caution": "The crystal's structure or ground state is in some doubt; see the notes after the results.", "values": {"binding_energy_from_the_valence_band_top_eV": 155.61, "counted_from": "the valence band's top"}, "structure": {"cell": {"a": 10.312}, "sites": [["Bi", "16c", 0.0839, 0.0839, 0.0839], ["Si", "12a", 0.375, 0, 0.25], ["O", "48e", 0.0379, 0.1178, 0.6904]], "relaxed_in": "r²SCAN", "starting_structure": "a measured one from the Crystallography Open Database"}, "ground_state": {"method": "r²SCAN", "program": "dft", "energy_above_hull_meV_per_atom": 0, "magnetic_order": "none"}, "notes_on_the_results": {"notes": ["The same calculation in plain r²SCAN gives 157.33 eV. Part of that difference is the core's own, and alike in all of the element's crystals.", "The remaining notes are on the crystal's structure and ground state.", "The ground state's band edges weren't searched for again with spin–orbit coupling, so its gap with that may be too wide.", "Without spin–orbit coupling, a wide gap in r²SCAN of an oxide of Bi is typically within about 10% of the measured edge of absorption."]}, "run_times": {"this_property": ["HSE06 single point (38 atoms, 2×2×2 k-mesh): 18 s on 16 vCPUs (AMD EPYC).", "r²SCAN DFPT permittivity and Born charges with their ground state (38 atoms, 3×3×3 k-mesh, 3×3×3 k-mesh for the density and further k-points of its own for the field's response): 31 s on 16 vCPUs (AMD EPYC).", "pydefect, image-charge correction: 1 s on 4 vCPUs (AMD EPYC).", "HSE06 ΔSCF core-level binding energy from a ground state and a spin-polarised core-hole run (38 atoms, 2×2×2 k-mesh): 3.4 min on 16 vCPUs (AMD EPYC).", "r²SCAN single point (38 atoms, 2×2×2 k-mesh): 7 s on 4 vCPUs (AMD EPYC).", "r²SCAN ΔSCF core-level binding energy from a ground state and a spin-polarised core-hole run (38 atoms, 2×2×2 k-mesh): 18 s on 16 vCPUs (AMD EPYC).", "Together these used 73 vCPU-minutes."]}}